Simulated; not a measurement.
{"formula": "LiOsO3", "space_group": "R3c", "property": "magnetocrystalline anisotropy and orbital moments", "method": {"name": "r²SCAN with spin–orbit coupling, in the projected form, by second variation, without the spins' canting", "program": "dft", "known_error": "On insulators with first-row d³ or high-spin d⁵ ions in our tests, it missed the measured anisotropy by up to 0.35 meV per magnetic atom. On eight of those in the DFT code, second variation missed by up to 0.13 meV, which was half of that crystal's measured value, and gave the wrong sign for one with a tiny anisotropy. r²SCAN has no unique form for spins that can tilt. On 60 random magnets with small cells, in the DFT code but with older PAW data and coarser k-meshes, the spin–orbit part in its multicollinear form, which we trust less, differed from the projected form's by a median of 21%, and had the other sign for 6."}, "notes": ["In the calculated order, spins are opposed in all of the Os–Os pairs at 3.66 Å and in none at 5.04 Å. The real crystal's pattern can be another.", "With so heavy an element, second variation can be a third off a self-consistent result.", "With 4d and 5d ions we have set three insulators against measurements, whose sizes are uncertain by a factor of two or three. For SrRu₂O₆ and NaOsO₃ r²SCAN gave the measured easy axis, but a smaller size, by up to about five times, or fifteen with canting left out. For (NH₄)₂ReF₆, with rubidium standing in for its ammonium, it gave about twice the size that a powder's susceptibility suggests, and the other sign.", "The anisotropy is for 0 K, and includes the dipolar energy. We haven't tested the orbital moments against measurements.", "The remaining notes are on the crystal's structure and ground state.", "With spin–orbit coupling a gap in r²SCAN is usually too narrow, so it needn't be nearer the real one than the gap without.", "The magnetic orders were compared without spin–orbit coupling, which is strong on Os, and can change which is lowest.", "r²SCAN can choose the wrong magnetic order, or give one to a crystal that really has none."], "caution": "The crystal's structure or ground state is in some doubt; see the notes after the results.", "values": {"anisotropy_constant_MJ_per_m3": 8.48, "anisotropy_energy_meV_per_magnetic_atom": 2.6, "easy_axis": "c", "direction_is_clear_of_the_known_error": true, "orbital_moments_μB": {"spins along c": {"Os": -0.045}, "spins along a": {"Os": -0.058}}}, "structure": {"cell": {"a": 5.043, "c": 13.32}, "sites": [["Li", "6a", 0, 0, 0], ["Os", "6a", 0, 0, 0.2147], ["O", "18b", 0.0393, 0.3379, 0.2949]], "relaxed_in": "r²SCAN", "starting_structure": "a calculated one from the Materials Project"}, "ground_state": {"method": "r²SCAN", "program": "dft", "energy_above_hull_meV_per_atom": 0, "magnetic_order": "antiferromagnetic"}, "notes_on_the_results": {"notes": ["Spin–orbit coupling is added to the collinear state by second variation. In r²SCAN the spin moments within atomic spheres are Os ±1.04 μB. Without spin–orbit coupling, and on a rough k-mesh, the gap is about 0.7 eV.", "The easy axis is c. Spins at right angles to it, along a, cost 2.59 meV per magnetic atom more, so K = 8.48 MJ/m³, to within about 0.12 from the k-points and their smearing.", "In meV per magnetic atom, the energy along a less that along c is made of +2.59 from spin–orbit coupling in second variation and +0.00 from the dipolar fields between the atoms (without a sample's shape). Half the change in each element's spin–orbit energy is Li +0.00, Os +2.40, O −0.09. That splits what two elements cause together equally between them, and would add up to the first part if second order were exact.", "Orbital moments are means over a site's atoms, projected on orthogonalised (Löwdin) atomic orbitals, in second variation, and positive where parallel to the atom's spin.", "The dipolar part is summed over the spin density of the run without spin–orbit coupling. It leaves out each atom's field on itself, taking an atom to be all the points that lie nearest to it.", "In its projected form, r²SCAN sees the spin density only along the direction that is being tested, so a tilt of the spins away from that direction has no exchange field. Symmetry lets the spins cant when they lie along some of these directions. The projected form leaves out the energy of that canting, which can exceed the whole anisotropy, and reverse its sign. Second variation in the multicollinear form, which includes canting but can also give an ion a false anisotropy, above all one of spin ½, would make the whole energy along a less that along c +2.00 meV per magnetic atom, in place of +2.59.", "The finest k-mesh has 1,568 points, with a smearing of 0.05 eV. The directions are compared by their free energies at that smearing. The PAW data and the cutoff, of 594 eV, are the defaults of the DFT code.", "The remaining notes are on the crystal's structure and ground state.", "Without a U, the gap in r²SCAN of a compound with moments on an open d shell can be several times too narrow."]}, "run_times": {"this_property": ["r²SCAN single point (10 atoms, 196 k-points, spin-polarised): 16 s on 4 vCPUs (Intel Xeon).", "NumPy and SciPy, dipolar sum over the spin density: 5 s on 4 vCPUs (Intel Xeon).", "r²SCAN single point with force-theorem magnetic anisotropy, continued from the converged state, 2 runs (10 atoms, 196 k-points, 1,568-point k-mesh for the non-self-consistent bands, spin-polarised): 2.7 to 3.5 min each on 4 vCPUs (Intel Xeon).", "Together these used 26 vCPU-minutes."]}}